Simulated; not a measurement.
{"formula": "Ti2MnPt", "space_group": "P4/mmm", "property": "relaxed structure and formation energy", "method": {"name": "r²SCAN", "program": "dft", "known_error": "On magnetic metals in our tests, it missed measured formation enthalpies by 0.08 eV per atom and volumes by 2% on average. Its competing phases and elements may have used any of our builds. Put on one zero, their energies agreed within 0.13 meV per atom in nine of ten, but about one magnetic run in fifty ended in another state."}, "notes": ["A learned potential took the relaxation's first steps, and DFT finished it. No distortion of lower symmetry was looked for, except any that an order of spins or orbitals brings, so the crystal may be unstable against one.", "The values with spin–orbit coupling rest on a further run, with no atom moved and the spins started along c. All the others leave it out.", "The hull is built from a list of measured and predicted phases of these elements, in the same method. Most of those were relaxed by a learned potential and then loosely by DFT, which in a few left the potential's cell as it was.", "In our tests the cohesive energies of 22 transition metals missed by 0.4 eV per atom on average, and a compound carries its elements' errors in proportion.", "The states at the Fermi level are averaged over about 0.1 eV.", "The formation energy is relative to ω-Ti (lower in r²SCAN than its usual form), antiferromagnetic δ-Mn (lower in r²SCAN than its usual form) and fcc Pt.", "r²SCAN can give a metal moments that are too large, or that the real one lacks, and can choose the wrong order."], "values": {"formation_energy_eV_per_atom": -0.564, "energy_above_hull_meV_per_atom": 64, "cohesive_energy_eV_per_atom": 5.13, "band_gap_eV": 0.0, "states_at_fermi_level_per_eV_per_atom": 0.84, "unenhanced_sommerfeld_coefficient_mJ_per_K2_per_mol_of_atoms": 1.98, "density_g_per_cm3": 9.44, "volume_Å3_per_atom": 15.2, "magnetic_order": "ferrimagnetic", "kind_of_order_is_decided_in_this_method": true, "net_moment_μB_per_formula_unit": 0.87, "formation_energy_with_spin_orbit_eV_per_atom": -0.564, "band_gap_with_spin_orbit_eV": 0.0, "states_at_fermi_level_with_spin_orbit_per_eV_per_atom": 0.88, "dimensions_of_bonding": 3, "is_polar": false, "nearest_neighbours_Å": {"Ti–Mn": 2.71, "Ti–Pt": 2.71}, "neighbours": {"Ti": "4 Mn at 2.71 Å, 4 Pt at 2.71 Å and 6 Ti (4 at 3.04 and 2 at 3.29 Å)", "Mn": "8 Ti at 2.71 Å and 4 Pt at 3.04 Å", "Pt": "8 Ti at 2.71 Å and 4 Mn at 3.04 Å"}, "shortest_distances_of_other_pairs_Å": {"Mn–Mn": 3.29, "Pt–Pt": 3.29}, "lowest_mixture_of_other_formulas": [{"formula": "Ti3Pt", "space_group": "Pm-3n", "share_of_atoms": 0.5, "formation_energy_eV_per_atom": -0.694, "structure_is_from": "the Materials Project"}, {"formula": "TiMn2Pt", "space_group": "P4/mmm", "share_of_atoms": 0.5, "formation_energy_eV_per_atom": -0.561, "structure_is_from": "our own calculations"}], "energy_above_that_mixture_meV_per_atom": 64}, "structure": {"cell": {"a": 4.299, "c": 3.29}, "sites": [["Ti", "2e", 0, 0.5, 0.5], ["Mn", "1a", 0, 0, 0], ["Pt", "1c", 0.5, 0.5, 0]], "relaxed_in": "r²SCAN", "before_relaxation": {"source": "a calculated one from the Alexandria database", "space_group": "P4/mmm", "cell": {"a": 4.245, "c": 3.228}, "sites": [["Ti", "2e", 0, 0.5, 0.5], ["Mn", "1a", 0, 0, 0], ["Pt", "1c", 0.5, 0.5, 0]]}}, "notes_on_the_results": {"notes": ["Another structure of this formula, one from OQMD in space group P4/mmm too but with its atoms arranged differently, lies 43 meV per atom below the crystal. That structure has a formation energy of −0.606 eV per atom and 14.3 Å³ per atom, and is listed with 4 atoms in its primitive cell. On its own mesh of k-points, that structure's gap is zero in r²SCAN."]}, "run_times": {"relaxation_and_ground_state": ["The learned potential PET-OMat, first guess at the structure, which DFT may not use (4 atoms): 8 s on 4 vCPUs (AMD EPYC).", "r²SCAN single point, 4 runs (spin-polarised): from 10 s (4 atoms, 144 k-points) to 4.9 min (8 atoms, 384 k-points, light settings) on 4 vCPUs (Intel Xeon), summing to 12 min.", "r²SCAN single point (16 atoms, 256 k-points, spin-polarised, light settings): 2.6 min on 16 vCPUs (AMD EPYC).", "r²SCAN relaxation, 3 runs (4 atoms): from 13 s (576 k-points, 5 steps) to 28 s (686 k-points, spin-polarised, 8 steps) on 4 vCPUs (Intel Xeon), summing to 65 s.", "r²SCAN relaxation, 3 runs (4 atoms): from 10 s (3,630 k-points, 5 steps) to 40 s (3,328 k-points, spin-polarised, 9 steps) on 16 vCPUs (Intel Xeon), summing to 75 s.", "r²SCAN single point, 10 runs (light settings): from 13 s (4 atoms, 784 k-points, spin-polarised) to 69 s (8 atoms, 384 k-points, spin-polarised) on 4 vCPUs (Intel Xeon), summing to 4.4 min.", "r²SCAN single point, 2 runs (16 atoms, spin-polarised, light settings): 15 s (200 k-points) and 23 s (192 k-points) on 16 vCPUs (Intel Xeon).", "r²SCAN single point with band energies (4 atoms, 3,328 k-points, bands at 326 k-points, spin-polarised): 14 s on 16 vCPUs (Intel Xeon).", "r²SCAN single point with density of states (4 atoms, 2,662 k-points, spin-polarised): 13 s on 16 vCPUs (Intel Xeon).", "r²SCAN+SOC single point with density of states (4 atoms, 2,662 k-points): 49 s on 16 vCPUs (Intel Xeon).", "Together these used 2.7 vCPU-hours."]}}